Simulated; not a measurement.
{"material": "WC", "structure_type": "WC type", "space_group": "P-6m2 (187)", "method": "Plane-wave PAW DFT, on a perfect, fully ordered crystal. r²SCAN, PBEsol and RPBE each relaxed it at 0 K within its space group, and searched its primitive cell for a lower electronic or magnetic state. Each keeps its own lattice. The main method is r²SCAN, whose lattice and moments any further method takes, with no such search. Spin–orbit coupling is left out unless it's named. Each film or square line is a flawless single crystal at 295 K, with the bulk's bands, and with walls that are assumed to scatter every electron diffusely. Grain boundaries, liners, surface states and confinement are left out, so the narrowest widths only show that model's limit. It's solved in the relaxation-time approximation, in which each state takes the transport time of the nearest patch of the Fermi surface in the bulk's full Boltzmann solution for scattering by phonons. A mean is over 192 evenly spread orientations, as for long grains in series.", "lab_check": "This model passed its lab check on elemental metals' films. With diffuse faces the main method differed from 16 measured rises in resistivity of thin single-crystal films, of 6 elemental metals and nearly all from one laboratory, by 39% on average (12 too low), where our limit for passing is 50%, and gave about half of the one magnet's. It differed from 12 less certain values by a factor of 1.5 on average. An earlier study of this model missed a stricter limit on more films. Lines are unchecked. No compound has a firm check.", "conventional_cell_by_method": {"r²SCAN": {"a_A": 2.9127, "c_A": 2.8357}, "PBEsol": {"a_A": 2.8992, "c_A": 2.8272}, "RPBE": {"a_A": 2.9339, "c_A": 2.8571}}, "primitive_cell_in_r²SCAN": {"vectors_A": [[2.9127, 0.0, 0.0], [-1.4563, 2.5224, 0.0], [0.0, 0.0, 2.8357]], "fractional_sites": [["W", 0.0, 0.0, 0.0], ["C", 0.3333, 0.6667, 0.5]]}, "largest_difference_from_a_fuller_solution_on_the_Cartesian_axes_at_5_to_20_nm_percent": {"r²SCAN": 1.4, "PBEsol": 1.4, "RPBE": 1.3, "r²SCAN with spin–orbit coupling": 1.4}, "widths_nm": [2, 3, 4, 5, 7, 10, 15, 20, 30, 50], "mean_resistivity_uohm_cm": {"r²SCAN": {"bulk": 12.6, "film": [68.8, 52.5, 43.8, 38.4, 31.7, 26.5, 22.1, 19.7, 17.3, 15.4], "line": [151.0, 106.0, 82.9, 69.1, 53.2, 41.1, 31.6, 26.8, 21.9, 18.0]}, "PBEsol": {"bulk": 10.8, "film": [60.6, 46.1, 38.4, 33.5, 27.7, 23.0, 19.1, 17.1, 14.9, 13.2], "line": [133.0, 93.2, 73.0, 60.8, 46.7, 36.0, 27.5, 23.3, 19.0, 15.5]}, "RPBE": {"bulk": 13.1, "film": [68.2, 52.2, 43.6, 38.2, 31.7, 26.5, 22.2, 19.9, 17.6, 15.7], "line": [147.0, 103.0, 81.2, 67.8, 52.4, 40.6, 31.4, 26.7, 22.0, 18.2]}, "r²SCAN with spin–orbit coupling": {"bulk": 15.2, "film": [79.2, 60.7, 50.8, 44.5, 37.0, 31.0, 25.9, 23.3, 20.6, 18.3], "line": [171.0, 120.0, 94.3, 78.9, 61.0, 47.4, 36.7, 31.2, 25.7, 21.3]}}, "least_and_most_of_the_orientations_tried_in_r²SCAN_uohm_cm": {"film": {"5 nm": [25.6, 49.5], "10 nm": [20.1, 32.3], "20 nm": [16.7, 22.7]}, "line": {"5 nm": [53.8, 79.1], "10 nm": [34.1, 45.9], "20 nm": [23.6, 29.0]}}, "by_top_face_in_r²SCAN_uohm_cm": {"(0001), with the current along [11-20]": {"film": {"5 nm": 25.6, "10 nm": 20.1, "20 nm": 16.7}, "line": {"5 nm": 53.9, "10 nm": 34.2, "20 nm": 23.6}}, "(0001), with the current at right angles to [11-20]": {"film": {"5 nm": 25.6, "10 nm": 20.1, "20 nm": 16.7}, "line": {"5 nm": 55.8, "10 nm": 34.9, "20 nm": 23.8}}, "(10-10), with the current along [0001]": {"film": {"5 nm": 32.4, "10 nm": 23.5, "20 nm": 18.3}, "line": {"5 nm": 53.8, "10 nm": 34.4, "20 nm": 23.8}}, "(10-10), with the current at right angles to [0001]": {"film": {"5 nm": 36.4, "10 nm": 25.5, "20 nm": 19.3}, "line": {"5 nm": 53.8, "10 nm": 34.1, "20 nm": 23.6}}, "(11-20), with the current along [0001]": {"film": {"5 nm": 32.5, "10 nm": 23.6, "20 nm": 18.4}, "line": {"5 nm": 53.8, "10 nm": 34.4, "20 nm": 23.8}}, "(11-20), with the current at right angles to [0001]": {"film": {"5 nm": 37.3, "10 nm": 25.9, "20 nm": 19.5}, "line": {"5 nm": 55.8, "10 nm": 34.9, "20 nm": 23.8}}, "(10-11), with the current along [-12-10]": {"film": {"5 nm": 34.8, "10 nm": 24.6, "20 nm": 18.8}, "line": {"5 nm": 54.5, "10 nm": 34.6, "20 nm": 23.9}}, "(10-11), with the current at right angles to [-12-10]": {"film": {"5 nm": 49.5, "10 nm": 32.3, "20 nm": 22.7}, "line": {"5 nm": 77.4, "10 nm": 45.2, "20 nm": 28.7}}}, "mean_resistivity_of_a_10_nm_line": {"range_across_methods_as_percent_of_their_mean": 28.0, "over_copper's_in_the_same_functional": {"r²SCAN": 5.06, "PBEsol": 4.48, "RPBE": 4.68, "r²SCAN with spin–orbit coupling": 5.84}}, "mean_resistivity_of_a_5_nm_line": {"range_across_methods_as_percent_of_their_mean": 26.0, "over_copper's_in_the_same_functional": {"r²SCAN": 4.76, "PBEsol": 4.23, "RPBE": 4.39, "r²SCAN with spin–orbit coupling": 5.43}}, "run_times": ["r²SCAN relaxation of the crystal, with a search for lower electronic states, in the DFT code (2 atoms): 28 s on 16 vCPUs (AMD EPYC).", "PBEsol relaxation of the crystal, with a search for lower electronic states, in the DFT code (2 atoms): 15 s on 32 vCPUs (AMD EPYC).", "RPBE relaxation of the crystal, with a search for lower electronic states, in the DFT code (2 atoms): 16 s on 32 vCPUs (AMD EPYC).", "r²SCAN phonons and phonon-limited resistivity, in the DFT code (2 atoms): 182 s on 32 vCPUs (AMD EPYC).", "PBEsol phonons and phonon-limited resistivity, in the DFT code (2 atoms): 133 s on 32 vCPUs (AMD EPYC).", "RPBE phonons and phonon-limited resistivity, in the DFT code (2 atoms): 149 s on 32 vCPUs (AMD EPYC).", "r²SCAN with spin–orbit coupling phonons and phonon-limited resistivity, in the DFT code (2 atoms): 678 s on 32 vCPUs (AMD EPYC)."]}